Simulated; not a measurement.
{"formula": "Nb3SiC", "space_group": "Cmcm", "property": "electric field gradients and quadrupole couplings", "method": {"name": "r²SCAN", "program": "dft", "known_error": "In our tests on 74 crystals, 83 quadrupole couplings of various elements lay typically 10% from the measured ones, and within 25% four times in five, though small ones can be far off."}, "notes": ["The gradients are for atoms at rest. Vzz is the tensor's principal value of largest size. A coupling is the size of eQVzz/h, for the isotope's tabulated quadrupole moment Q (Stone, IAEA, INDC(NDS)-0833, 2021). A site's number counts its element's sites in the structure's order."], "caution": "Some of these results are doubtful; see the notes after them.", "structure": {"cell": {"a": 3.336, "b": 10.416, "c": 8.289}, "sites": [["Nb", "4c", 0, 0.0565, 0.25], ["Nb", "8f", 0, 0.364, 0.0545], ["Si", "4c", 0, 0.7454, 0.25], ["C", "4a", 0, 0, 0]], "relaxed_in": "r²SCAN", "starting_structure": "a calculated one, made by putting other elements into a structure from the Materials Project or the Crystallography Open Database and relaxing it with the learned potential PET-OMat"}, "values": {"sites": {"Nb1": {"Vzz_1e21_V_per_m2": -13.1, "asymmetry": 0.77, "Vzz_axis": "along c", "isotope": "93Nb", "quadrupole_coupling_size_MHz": 101, "highest_NQR_line_MHz": 16.0}, "Nb2": {"Vzz_1e21_V_per_m2": 2.84, "asymmetry": 0.53, "Vzz_axis": "at 74° to its shortest bond (to C)", "isotope": "93Nb", "quadrupole_coupling_size_MHz": 22.0, "highest_NQR_line_MHz": 3.58}, "Si": {"Vzz_1e21_V_per_m2": -0.69, "asymmetry": 0.95}, "C": {"Vzz_1e21_V_per_m2": -0.94, "asymmetry": 0.45}}}, "ground_state": {"method": "r²SCAN", "program": "dft", "energy_above_hull_meV_per_atom": 0, "magnetic_order": "none"}, "notes_on_the_results": {"notes": ["By Löwdin's projections, Nb1's d orbitals hold 4.21 electrons, and dxy + dx²−y² − (dxz + dyz)/2 − dz² is +0.07, with z along the axis of Vzz; Nb2's d orbitals hold 4.26 electrons, and dxy + dx²−y² − (dxz + dyz)/2 − dz² is −0.07, with z along the axis of Vzz. These counts move charge from anions to cations, so they compare only between sites with like neighbours, and to about 0.03 electron. A positive imbalance makes Vzz more positive, but uneven p orbitals, which aren't counted, often outweigh it.", "At Si and C, a coarser mesh of k-points may change the gradient by up to a quarter, or by 0.04 × 10²¹ V/m² where it is small.", "Where the asymmetry is near 1, Vzz's sign and axis say little."]}, "run_times": {"this_property": ["r²SCAN single point with electric field gradients, 2 runs (10 atoms): 10 s (1,280 k-points) and 16 s (2,688 k-points) on 16 vCPUs (AMD EPYC).", "r²SCAN single point (10 atoms, 600 k-points): 16 s on 4 vCPUs (AMD EPYC).", "Together these used 8.0 vCPU-minutes."]}}